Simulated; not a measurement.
{"formula": "C36H16N4O2", "space_group": "P-1", "property": "relaxed structure and formation energy", "method": {"name": "r²SCAN+rVV10", "program": "dft", "known_error": "On molecular and organic crystals with hydrogen in our tests, none with a Hubbard U, it put 14 formation energies 0.1 eV per atom below their measured enthalpies, and made volumes 5% too small, on average. Its competing phases and elements may have used any of our builds. Put on one zero, their energies agreed within 0.13 meV per atom in nine of ten, but about one magnetic run in fifty ended in another state."}, "notes": ["The hull is built from a list of measured and predicted phases of these elements, in the same method. Most of those were relaxed by a learned potential and then loosely by DFT, which in a few left the potential's cell as it was.", "The formation energy leaves out zero-point energy, which matters with so much hydrogen.", "The cohesive energy is relative to free atoms, and not to free molecules.", "An organic compound can lie far above the hull and still keep, since its bonds change only over high barriers.", "The groups are judged by their atoms' distances, and leave out bonds to metals.", "A label such as C1 counts that element's sites, in the structure's order.", "The formation energy is relative to graphite, H₂ molecules, O₂ molecules and N₂ molecules.", "Our list of phases has no other structure of this formula, so none was compared."], "caution": "Some of these results are doubtful; see the notes after them.", "values": {"formation_energy_eV_per_atom": -0.031, "energy_above_hull_meV_per_atom": 182, "cohesive_energy_eV_per_atom": 5.89, "band_gap_eV": 0.81, "gap_is_direct": true, "least_direct_gap_eV": 0.81, "density_g_per_cm3": 1.66, "volume_Å3_per_atom": 9.28, "magnetic_order": "none", "covalent_groups_of_non_metals_per_formula_unit": {"C36H16N4O2": 1}, "dimensions_of_bonding": 0, "is_polar": false, "nearest_neighbours_Å": {"C–H": 1.08, "C–O": 1.22, "C–N": 1.31, "C–C": 1.38}, "neighbours": {"C1, C2, C4, C12, C13 and C14": "3 C at 1.38 to 1.47 Å", "C3, C5, C8, C9, C10, C11, C15 and C17": "1 H at 1.08 Å and 2 C at 1.38 to 1.40 Å (C–C–C 116 to 122°)", "C6": "2 N at 1.31 and 1.40 Å and 1 C at 1.43 Å", "C7": "1 O at 1.22 Å, 1 N at 1.40 Å and 1 C at 1.47 Å", "C16 and C18": "1 N at 1.38 to 1.39 Å and 2 C at 1.39 to 1.41 Å", "H1, H2, H3, H4, H5, H6, H7 and H8": "1 C at 1.08 Å", "O": "1 C at 1.22 Å", "N1": "3 C (1 at 1.39 and 2 at 1.40 Å)", "N2": "2 C at 1.31 and 1.38 Å (105° apart)"}, "lowest_mixture_of_other_formulas": [{"formula": "C", "share_of_atoms": 0.621}, {"formula": "NH3·H2O", "space_group": "Pbca", "share_of_atoms": 0.241, "formation_energy_eV_per_atom": -0.675}, {"formula": "NH3", "space_group": "P2_13", "share_of_atoms": 0.138, "formation_energy_eV_per_atom": -0.365, "structure_is_from": "the Materials Project"}], "energy_above_that_mixture_meV_per_atom": 182}, "structure": {"cell": {"a": 4.674, "b": 8.265, "c": 14.442, "alpha": 89.59, "beta": 88.86, "gamma": 74.79}, "sites": [["C", "2i", 0.0199, 0.029, 0.215], ["C", "2i", 0.0391, 0.766, 0.134], ["C", "2i", 0.1047, 0.1771, 0.2196], ["C", "2i", 0.1237, 0.9178, 0.1402], ["C", "2i", 0.1358, 0.6601, 0.0595], ["C", "2i", 0.1498, 0.2734, 0.7949], ["C", "2i", 0.1812, 0.0069, 0.7126], ["C", "2i", 0.2474, 0.7164, 0.4519], ["C", "2i", 0.2632, 0.5598, 0.4124], ["C", "2i", 0.2915, 0.2165, 0.1521], ["C", "2i", 0.3128, 0.7012, 0.9899], ["C", "2i", 0.3129, 0.9582, 0.0703], ["C", "2i", 0.408, 0.8475, 0.994], ["C", "2i", 0.3996, 0.1104, 0.0774], ["C", "2i", 0.4011, 0.8246, 0.4135], ["C", "2i", 0.4199, 0.3861, 0.708], ["C", "2i", 0.4295, 0.506, 0.3327], ["C", "2i", 0.4329, 0.2301, 0.6664], ["H", "2i", 0.0225, 0.2626, 0.2765], ["H", "2i", 0.0672, 0.545, 0.0568], ["H", "2i", 0.1182, 0.7542, 0.5149], ["H", "2i", 0.1475, 0.4768, 0.4455], ["H", "2i", 0.3502, 0.3341, 0.1585], ["H", "2i", 0.3721, 0.6172, 0.9314], ["H", "2i", 0.3899, 0.9449, 0.4442], ["H", "2i", 0.4489, 0.3825, 0.3045], ["O", "2i", 0.2824, 0.9146, 0.6479], ["N", "2i", 0.2542, 0.1592, 0.7234], ["N", "2i", 0.2457, 0.4086, 0.7876]], "relaxed_in": "r²SCAN+rVV10", "before_relaxation": {"source": "a measured one from the Crystallography Open Database", "space_group": "P-1", "cell": {"a": 4.729, "b": 8.282, "c": 14.693, "alpha": 89.35, "beta": 88.85, "gamma": 75.17}, "sites": [["C", "2i", 0.021, 0.031, 0.2123], ["C", "2i", 0.031, 0.768, 0.1351], ["C", "2i", 0.118, 0.174, 0.2136], ["C", "2i", 0.123, 0.921, 0.139], ["C", "2i", 0.134, 0.665, 0.0608], ["C", "2i", 0.149, 0.271, 0.7963], ["C", "2i", 0.172, 0.005, 0.7164], ["C", "2i", 0.252, 0.729, 0.4509], ["C", "2i", 0.264, 0.575, 0.4103], ["C", "2i", 0.298, 0.215, 0.1513], ["C", "2i", 0.306, 0.706, 0.9899], ["C", "2i", 0.313, 0.956, 0.0687], ["C", "2i", 0.403, 0.85, 0.9938], ["C", "2i", 0.406, 0.11, 0.0749], ["C", "2i", 0.41, 0.825, 0.4121], ["C", "2i", 0.423, 0.381, 0.7055], ["C", "2i", 0.426, 0.516, 0.3319], ["C", "2i", 0.435, 0.224, 0.6689], ["H", "2i", 0.0532, 0.2492, 0.2625], ["H", "2i", 0.0843, 0.5606, 0.058], ["H", "2i", 0.1351, 0.7642, 0.5039], ["H", "2i", 0.155, 0.5059, 0.4383], ["H", "2i", 0.3553, 0.316, 0.1578], ["H", "2i", 0.3562, 0.6349, 0.9387], ["H", "2i", 0.4164, 0.9272, 0.4399], ["H", "2i", 0.4303, 0.4108, 0.3065], ["O", "2i", 0.277, 0.9097, 0.6536], ["N", "2i", 0.256, 0.1558, 0.7254], ["N", "2i", 0.256, 0.3999, 0.7873]]}}, "measured": ["Measured at 93 K: a = 4.729 Å, b = 8.282 Å, c = 14.693 Å, α = 89.35°, β = 88.85° and γ = 75.17° (Mizuguchi, Acta Crystallographica E, 2005; COD 2205567). The relaxed volume is 3.2% smaller. In the measured cell, the relaxed fractional coordinates put every atom but H within 0.13 Å of its measured place, and every H within 0.28 Å. A measured place of H is often rough, above all where it was found with X-rays, which hardly see H and put it too near the atom that it is bonded to. One C atom's nearest C in the measured crystal lies at 1.39 Å, and in the relaxed one those two lie 1.43 Å apart. Either the calculation or the measurement may be at fault, since published coordinates are often much less sure than the cell."], "notes_on_the_results": {"notes": ["DFT reaches this structure both by itself and after a learned potential has taken the relaxation's first steps. No distortion of lower symmetry was looked for, except any that an order of spins or orbitals brings, so the crystal may be unstable against one.", "The strongest bonds, judged by their lengths, form separate C₃₆H₁₆O₂N₄ groups, and the shortest contact between those is H–H at 1.99 Å. Between atoms other than H it is C–C at 3.29 Å.", "No moments survive from a start with parallel spins.", "The band gap is direct, at the zone-boundary point k = (0.5, 0, 0). The valence bands are as high at the zone-boundary point k = (0.5, 0.5, 0.5), to within 0.01 eV. The conduction bands are as low at the zone-boundary point k = (0.5, 0, 0.5), to within 0.01 eV. Here k is in the reciprocal axes of the conventional cell.", "In our tests on crystals of molecules, so narrow a gap in r²SCAN+rVV10 was typically 25 to 40% narrower than HSE06's, which may itself be too narrow."]}, "run_times": {"relaxation_and_ground_state": ["The learned potential PET-MAD, first guess at the structure, which DFT may not use (58 atoms): 35 s on 4 vCPUs (Intel Xeon).", "r²SCAN+rVV10 single point, 2 runs (58 atoms, spin-polarised): 14 s (20 k-points) and 30 s (16 k-points) on 16 vCPUs.", "r²SCAN+rVV10 relaxation, 5 runs (58 atoms): from 9 s (36 k-points, 2 steps) to 42 s (30 k-points, 15 steps) on 16 vCPUs, summing to 2.1 min.", "r²SCAN+rVV10 single point with band energies, 2 runs (58 atoms, 48 k-points): 20 s (bands at 38 k-points) and 61 s (bands at 147 k-points) on 16 vCPUs.", "Together these used 70 vCPU-minutes."]}}